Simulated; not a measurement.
{"formula": "Zn3Se2S", "space_group": "Cc", "property": "point defect", "of": {"defect": "interstitial S"}, "method": {"name": "HSE06 supercell at one k-point, with the atoms held where r²SCAN left them after a search in PBEsol, and corrected for its size", "program": "VASP 6.6.1, with our DFT code for the band gap and the permittivities, and pydefect 0.10.1 for the correction"}, "notes": ["Only its likeliest places were calculated, so a lower one may have been missed. Only the nearest neighbours are listed, so longer bonds may be left out.", "The remaining notes are on the crystal's structure and ground state.", "The gap in r²SCAN is typically 20 to 30% too narrow, by our tests."], "caution": "Some of these results are doubtful; see the notes after them.", "values": {"host_band_gap_eV": 2.67, "stable_charges": [0], "further_charges_may_be_stable": true, "transition_levels": []}, "structure": {"cell": {"a": 6.825, "b": 11.823, "c": 6.822, "beta": 109.44}, "sites": [["Zn", "4a", 0, 0.0775, 0], ["Zn", "4a", 0.0034, 0.2432, 0.513], ["Zn", "4a", 0.0186, 0.4165, 0.0135], ["Se", "4a", 0.3817, 0.084, 0.1335], ["Se", "4a", 0.3826, 0.2521, 0.6334], ["S", "4a", 0.3823, 0.4187, 0.1342]], "relaxed_in": "r²SCAN", "starting_structure": "a calculated one from the Alexandria database"}, "ground_state": {"method": "r²SCAN", "program": "our DFT code", "energy_above_hull_meV_per_atom": 5, "magnetic_order": "none"}, "notes_on_the_results": {"notes": ["Charges from +2 to −2 were calculated, in a supercell of 48 atoms whose images lie 10.4 Å apart. There, at one mean-value k-point, away from Γ, VASP relaxed 16 defect structures with PBEsol, and then, with r²SCAN, the best at each charge that the defect held. A relaxation stops, often at its first step in the second functional, once it is predicted to gain under 4 meV more in the first or 8 meV in the second, and that gain is counted. One that runs out of steps may have up to 50 meV left. The size correction (after Kumagai and Oba) uses a static permittivity of 9.2.", "VASP then ran HSE06 on four of the defect's structures and on the perfect cell, with the atoms held. Those are the states that were stable in r²SCAN or might become so, and the hybrid hasn't tested any other charge. The valence-band top is the perfect cell's highest level, moved by r²SCAN's step from its k-point to the true top, and the gap of 2.7 eV is HSE06's by our DFT code.", "The defect is neutral at every Fermi level, with no level found in the gap. No positive state was found to be stable in the gap. No negative state was found to be stable in the gap (though the crossing (0/−2) lies only 0.09 eV inside the conduction band).", "Counting from the valence-band top, the study from r²SCAN's energies, in the same gap, has (0/−2) at 2.67 eV.", "At a charge of 0, it has 1 S at 2.04 Å and 2 Zn at 2.27 to 2.31 Å, and one S atom has moved 1.1 Å away from it.", "At a charge of +1, r²SCAN's own state would be stable. It is left out, since this method can't put a further hole's energy on the same footing as the trapped first one's, so the defect may well turn positive.", "HSE06 often makes so wide a gap too narrow, by a few tenths of an eV or, in the widest, by over 2 eV, so levels may lie further from one edge or both than is given, and one just inside the true gap may be missed."], "on_the_method": {"known_error": "This sort of defect wasn't checked systematically, but donors' levels deeper than 0.1 eV were 0.3 eV from measured ones on average, and anion vacancies' 0.5 eV."}}, "run_times": {"this_property": ["Our DFT code, r²SCAN single point (12 atoms, 36 k-points): 8 s on 4 vCPUs (AMD EPYC 9R45).", "Our DFT code, HSE06 single point with band energies (12 atoms, 36 k-points, bands at 1 k-point): 87 s on 16 vCPUs (AMD EPYC).", "Our DFT code, r²SCAN single point with band energies (12 atoms, 80 k-points, bands at 4 k-points): 19 s on 4 vCPUs (Intel Xeon).", "Our DFT code, r²SCAN DFPT Γ-point phonons, permittivity and Born charges with their ground state (12 atoms, 4×4×4 k-mesh, 6×6×6 k-mesh for the density and further k-points of its own for the field's response): 2.6 min on 16 vCPUs (AMD EPYC).", "pydefect, finite-size charge corrections, 23 runs: 2 to 6 s each on 4 vCPUs, summing to 59 s.", "Its runs, timed or not, include those on the perfect crystal, and the semilocal search for the defect's structures."]}}